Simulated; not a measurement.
{"formula": "Ba3Au2In7", "space_group": "R-3m", "property": "electric field gradients and quadrupole couplings", "method": {"name": "r²SCAN", "program": "dft", "known_error": "These runs use's own PAW data, which differ from the ground state's."}, "notes": ["The gradients are for atoms at rest. Vzz is the tensor's principal value of largest size. A coupling is the size of eQVzz/h, for the isotope's tabulated quadrupole moment Q (Stone, IAEA, INDC(NDS)-0833, 2021). A site's number counts its element's sites in the structure's order.", "Spin–orbit coupling is left out, which can move the gradients at and beside Au and In. In our tests it moved some heavy elements' by next to nothing, and Bi's in Bi₂Se₃ by over half."], "caution": "Some of these results are doubtful; see the notes after them.", "structure": {"cell": {"a": 6.367, "c": 29.138}, "sites": [["Ba", "3a", 0, 0, 0], ["Ba", "6c", 0, 0, 0.1428], ["Au", "6c", 0, 0, 0.3366], ["In", "3b", 0, 0, 0.5], ["In", "18h", 0.1624, 0.8376, 0.2569]], "relaxed_in": "r²SCAN", "starting_structure": "a calculated one from the Alexandria database"}, "values": {"sites": {"Ba1": {"Vzz_1e21_V_per_m2": 10.0, "asymmetry": 0.0, "isotope": "137Ba", "quadrupole_coupling_size_MHz": 57.3, "highest_NQR_line_MHz": 28.6}, "Ba2": {"Vzz_1e21_V_per_m2": -0.71, "asymmetry": 0.0, "isotope": "137Ba", "quadrupole_coupling_size_MHz": 4.05, "highest_NQR_line_MHz": 2.03}, "Au": {"Vzz_1e21_V_per_m2": -11.5, "asymmetry": 0.0, "Vzz_axis": "along c", "isotope": "197Au", "quadrupole_coupling_size_MHz": 152, "highest_NQR_line_MHz": 76.2}, "In1": {"Vzz_1e21_V_per_m2": 6.51, "asymmetry": 0.0, "isotope": "115In", "quadrupole_coupling_size_MHz": 121, "highest_NQR_line_MHz": 20.2}, "In2": {"Vzz_1e21_V_per_m2": 5.27, "asymmetry": 0.7, "isotope": "115In", "quadrupole_coupling_size_MHz": 98.3, "highest_NQR_line_MHz": 15.7}}}, "ground_state": {"method": "r²SCAN", "program": "dft", "energy_above_hull_meV_per_atom": 80, "magnetic_order": "none"}, "notes_on_the_results": {"notes": ["By Löwdin's projections in the DFT code, Au's d orbitals hold 9.66 electrons, and dxy + dx²−y² − (dxz + dyz)/2 − dz² is +0.07, with z along the axis of Vzz. These counts move charge from anions to cations, so they compare only between sites with like neighbours, and to about 0.03 electron. A positive imbalance makes Vzz more positive, but uneven p orbitals, which aren't counted, often outweigh it.", "The gradient at Au is less sure than the known error says. Those of linear gold(I) were 11 to 38% too small, and those of square-planar gold(III) up to 1.9 mm/s off, most of all where the measured one is near zero.", "At Ba1, Ba2, In1 and In2, a coarser mesh of k-points may change the gradient by up to a quarter, or by 0.04 × 10²¹ V/m² where it is small."]}, "run_times": {"this_property": ["r²SCAN single point with electric field gradients (12 atoms, 675 k-points): 54 s on 4 vCPUs (Intel Xeon).", "r²SCAN single point with electric field gradients on a coarser k-mesh as a check (12 atoms, 256 k-points): 41 s on 4 vCPUs (Intel Xeon).", "r²SCAN single point (12 atoms, 256 k-points): 25 s on 4 vCPUs (AMD EPYC).", "Together these used 8.0 vCPU-minutes."]}}